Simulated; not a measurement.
{"formula": "CrRh6Zn5", "space_group": "Cmmm", "property": "magnetic ordering temperature, exchange couplings and magnons", "method": {"name": "r²SCAN linear response, with a classical Monte Carlo", "program": "The DFT code and UppASD 6.0.2"}, "notes": ["The spins are turned slightly, with all the electrons free to relax, and the energy is mapped on E = −Σ J e·e over pairs of unit vectors, so a positive J favours parallel spins.", "The Curie–Weiss temperature is much rougher than an ordering temperature, and can have the wrong sign where couplings compete.", "A coupling's neighbours are the number of such pairs that an atom of its first site has, on average.", "The remaining notes are on the crystal's structure and ground state.", "r²SCAN puts the magnetic metals Cr, Fe and Co too low in energy beside many of their compounds, so one that has been made can seem unstable, most of all where that element is among its competing phases.", "r²SCAN can give a metal moments that are too large, or that the real one lacks, and can choose the wrong order."], "structure": {"cell": {"a": 4.224, "b": 12.649, "c": 5.982}, "sites": [["Cr", "2a", 0, 0, 0], ["Rh", "4l", 0, 0.5, 0.249], ["Rh", "8n", 0, 0.1658, 0.2493], ["Zn", "2d", 0, 0, 0.5], ["Zn", "4i", 0, 0.3337, 0], ["Zn", "4j", 0, 0.3336, 0.5]], "relaxed_in": "r²SCAN", "starting_structure": "a calculated one from the Alexandria database"}, "values": {"curie_temperature_K": 65, "mean_field_temperature_K": 95, "curie_weiss_temperature_K": 95, "model_keeps_the_order": true, "magnon_bandwidth_meV": null, "mean_spins_with_what_they_induce_μB": {"Cr": 2.36}, "chief_couplings": [{"pair": "Cr–Cr", "distance_Å": 4.22, "neighbours": 2, "J_meV": -2.05}, {"pair": "Cr–Cr", "distance_Å": 5.98, "neighbours": 2, "J_meV": 6.71}, {"pair": "Cr–Cr", "distance_Å": 6.67, "neighbours": 4, "J_meV": 0.31}, {"pair": "Cr–Cr", "distance_Å": 7.32, "neighbours": 4, "J_meV": 1.76}, {"pair": "Cr–Cr", "distance_Å": 8.96, "neighbours": 4, "J_meV": 1.1}, {"pair": "Cr–Cr", "distance_Å": 8.96, "neighbours": 8, "J_meV": 0.46}, {"pair": "Cr–Cr", "distance_Å": 10.35, "neighbours": 4, "J_meV": -0.33}, {"pair": "Cr–Cr", "distance_Å": 11.96, "neighbours": 2, "J_meV": 0.58}]}, "ground_state": {"method": "r²SCAN", "program": "dft", "energy_above_hull_meV_per_atom": 2, "magnetic_order": "ferromagnetic"}, "notes_on_the_results": {"notes": ["In this calculation it is a metal.", "All of one atom's couplings add up to: Cr +24.5 meV. The model fades them out between 12 and 24 Å, and each sum is of the faded ones, though the chief couplings are given whole.", "Cooled in UppASD, the model ends in a spiral with a period of about 59 Å, 0.05 meV per spin below this order. That gain is only 0.4% of the cooled state's energy. In that state the Cr–Cr pairs at 7.32 Å that are parallel in this order have a mean cosine of +0.90, and the Cr–Cr pairs at 8.96 Å that are parallel in this order have a mean cosine of +0.91. That is so near to this order that it counts as the same. But the DFT code, with all the couplings that its k-mesh gives and none faded out, warned that the order is unstable. So it is doubtful that the order holds, though the model keeps it.", "Since this order isn't stable in the model, it has no magnons.", "The response is on a k-mesh of 576 points, with a smearing of 0.1 eV.", "A metal's distant couplings converge slowly. In our test on 142 metals of up to 16 atoms, by the force theorem, a k-mesh 1.5 times as fine, with the couplings faded out by 36 Å, changed the mean-field temperature by a median 1%. It changed those stiffnesses and magnon speeds that we would give as values by a median 3%, and one in ten by over 14%, and it reversed the order's stability against small turns in 9 of the metals."]}, "run_times": {"this_property": ["r²SCAN single point (12 atoms, 120 k-points, spin-polarised, light settings): 17 s on 4 vCPUs (AMD EPYC).", "r²SCAN single point with exchange couplings (12 atoms, 576 k-points, spin-polarised): 13 min on 8 vCPUs (Intel Xeon).", "UppASD, classical Heisenberg Monte Carlo temperature scan with the model's ground state (1 spin and 172 couplings per cell, supercells of some thousands of spins): 27 min on 2 vCPUs (AMD EPYC).", "Together these used 2.7 vCPU-hours."]}}